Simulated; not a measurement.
{"formula": "Ga7AlSb8", "space_group": "F-43m", "property": "point defect", "of": {"defect": "O on Sb's site", "site": ["Sb", "16e", 0.3746, 0.3746, 0.3746]}, "method": {"name": "r²SCAN+rVV10 supercell at one k-point, searched from several starting structures in PBEsol, corrected for its size, and set against HSE06's band edges, with the energies of the states that are stable or nearly so from a larger supercell of 128 atoms", "program": "VASP 6.6.1, with our DFT code for the band edges and the permittivity, and pydefect 0.10.1 for the correction", "known_error": "Twenty donors' levels were 0.15 eV from measured ones on average, but the seven deeper than 0.1 eV were 0.4 off and the worst 1.4; formation energies were 0.5 eV off for Schottky and Frenkel pairs, nearly all in halides, and a like calculation of neutral oxygen vacancies was 0.8 eV off; those tests had no larger supercell."}, "notes": ["O₂ is taken as no richer than at 1000 K and 1 bar, and all else is at 0 K.", "Only the nearest neighbours are listed, so longer bonds may be left out. An element's sites are numbered in the order in which the structure lists them.", "The remaining notes are on the crystal's structure and ground state.", "Without spin–orbit coupling, a narrow gap in r²SCAN+rVV10 of a compound of Sb, Te, Hg or Tl can be too wide as well as too narrow.", "With spin–orbit coupling a gap in r²SCAN+rVV10 is usually too narrow, so it needn't be nearer the real one than the gap without."], "structure": {"cell": {"a": 12.222}, "sites": [["Ga", "4a", 0, 0, 0], ["Ga", "24g", 0.0002, 0.25, 0.25], ["Al", "4b", 0.5, 0.5, 0.5], ["Sb", "16e", 0.3746, 0.3746, 0.3746], ["Sb", "16e", 0.875, 0.875, 0.875]], "relaxed_in": "r²SCAN+rVV10", "starting_structure": "an ordered model of a disordered alloy, made by putting other elements into a structure from the Materials Project or the Crystallography Open Database and relaxing it with the learned potential PET-OMat"}, "values": {"host_band_gap_eV": 0.93, "stable_charges": [1, -1], "further_charges_may_be_stable": true, "transition_levels": [{"charges": "+1/-1", "above_valence_band_eV": 0.23, "below_conduction_band_eV": 0.69}], "formation_energy_with_fermi_level_at_valence_band_top_eV": {"+1": 3.94, "0": 4.26, "-1": 4.41}, "formation_energy_with_fermi_level_in_mid_gap_eV": 3.94, "growth_for_these_energies": {"favours_the_defect": "most", "chemical_potentials_from_elements_at_0_K_eV": {"O": -5.57, "Sb": -0.41}, "in_equilibrium_with": ["elemental Ga", "solid AlSb from the Materials Project", "solid GaSb from the Materials Project", "solid Al₂O₃ from the Materials Project"]}, "capture_of_a_carrier": {"charge_before": 1, "captures": "electron", "zero_phonon_line_eV": 0.61, "relaxation_energy_eV": 0.22, "mean_phonon_energy_meV": 16, "huang_rhys_factor": 13.5, "classical_barrier_to_nonradiative_capture_eV": 0.18, "emission_peak_if_radiative_eV": 0.39, "emission_width_at_300_K_eV": 0.25}}, "ground_state": {"method": "r²SCAN+rVV10", "program": "our DFT code", "energy_above_hull_meV_per_atom": 1, "magnetic_order": "none"}, "notes_on_the_results": {"notes": ["Charges from +1 to −1 were calculated, in a supercell of 64 atoms whose images lie 12.2 Å apart. There, at one mean-value k-point, away from Γ, VASP relaxed 24 defect structures with PBEsol, and then, with r²SCAN+rVV10, the best at each charge that the defect held. A relaxation stops, often at its first step in the second functional, once it is predicted to gain under 4 meV more in the first or 8 meV in the second, and that gain is counted. One that runs out of steps may have up to 50 meV left. The size correction (after Kumagai and Oba) uses a static permittivity of 15.6. Each of two sites of Sb had its own search through the charges. The numbers here are for the site Sb1, on which the defect costs least in r²SCAN+rVV10, to within 0.05 eV, at a charge of −1.", "Aligned by the mean electrostatic potential, HSE06's valence-band top lies 0.15 eV below r²SCAN+rVV10's, and its conduction-band bottom 0.22 eV above r²SCAN+rVV10's, whose gap is 0.56 eV with the supercell's settings. These values leave out spin–orbit coupling, which narrows the ground state's gap by 0.21 eV. Unless it is said below, a deep level stays put while those edges move, so its depth changes by that edge's shift.", "With r²SCAN+rVV10, VASP also relaxed the states that are stable or nearly so in a larger supercell, of 128 atoms whose images lie 17.3 Å apart, and corrected them likewise. That changed their energies by +0.08 eV at +1, +0.04 eV at 0 and −0.06 eV at −1. The results include those changes, while the structures, the relaxation that follows a capture and any other state's energy are the first cell's. Counting from the valence-band top, the first cell alone gave (+1/−1) at 0.30 eV.", "The level (+1/−1) takes more than one electron at once, but there the charge 0 lies 0.08 eV higher, so near that a negative U isn't shown.", "At a charge of +1, it has 1 Al at 1.83 Å and 2 Ga at 2.08 Å, where Sb had 3 Ga at 2.64 Å and 1 Al at 2.65 Å (of which 1 Ga is now 3.86 Å away), and lies 0.6 Å off the site. At a charge of −1, it has 1 Al at 1.75 Å and 2 Ga at 1.91 to 2.67 Å, where Sb had 3 Ga at 2.64 Å and 1 Al at 2.65 Å (of which 1 Ga is now 2.96 Å away), and lies 0.9 Å off the site, and 2 Ga atoms have moved 0.7 to 0.8 Å towards the defect's site.", "These energies put the crystal 1 meV per atom above its competing phases of other formulas, which is within the functional's error, so it is taken as level with them, which narrows the chemical potentials' range or fixes them.", "At a charge of +1 the defect can capture an electron from the conduction-band bottom, which frees 0.61 eV. The atoms then move, by 4.9 amu^½ Å in mass-weighted distance, and give 0.22 eV to phonons, so the emission peaks at 0.39 eV. By the forces that set off that motion, the phonons' mean energy is 16 meV, and so the Huang–Rhys factor is 13. That makes the band 0.14 eV wide at half its height in the cold, and 0.25 eV at 300 K. The two states' parabolas cross 0.18 eV up, which is the classical barrier to capture without light. Any error in HSE06's gap passes into these energies. This capture is at the level (+1/0), 0.32 eV above the valence-band top and 0.61 eV below the conduction-band bottom. That isn't among the levels above, since the state at a charge of 0 misses being stable by 0.08 eV where it comes nearest. In that state, with one unpaired electron and 33% of the atoms' spin on one Ga, it has 1 Al at 1.83 Å and 2 Ga at 2.05 to 2.09 Å, where Sb had 3 Ga at 2.64 Å and 1 Al at 2.65 Å (of which 1 Ga is now 3.35 Å away), and lies 0.6 Å off the site. Stiff modes rule the phonons' mean energy, so the Huang–Rhys factor is a lower bound. In our tests in GaN, this method's emission peaks were 0.15 to 0.9 eV too low.", "The levels on the other site are only for information, and are from r²SCAN+rVV10's energies in the first supercell, counted from HSE06's valence-band top. On Sb2 it costs 0.90 eV more in mid-gap, and has (+1/0) at 0.37 eV; (0/−1) at 0.51 eV."]}, "run_times": {"this_property": ["Our DFT code, r²SCAN single point, 2 runs (16 atoms): 11 s (3×3×3 k-mesh) and 19 s (5×5×5 k-mesh) on 4 vCPUs (AMD EPYC).", "Our DFT code, r²SCAN single point with band energies (16 atoms, 4×4×4 k-mesh, bands at 32 k-points): 13 s on 16 vCPUs (AMD EPYC).", "Our DFT code, r²SCAN single point with band energies, 3 runs (16 atoms, 4×4×4 k-mesh): from 15 s (bands at 4 k-points) to 25 s (bands at 11 k-points) on 4 vCPUs (AMD EPYC), summing to 61 s.", "Our DFT code, HSE06 single point with band energies (16 atoms, 4×4×4 k-mesh, bands at 1 k-point): 1.8 min on 16 vCPUs (AMD EPYC).", "Our DFT code, r²SCAN DFPT Γ-point phonons, permittivity and Born charges with their ground state (16 atoms, 5×5×5 k-mesh, further k-points of its own for the field's response): 2.7 min on 16 vCPUs (AMD EPYC).", "pydefect, finite-size charge corrections, 23 runs: 2 to 4 s each on 4 vCPUs, summing to 67 s.", "Its runs, timed or not, include those on the perfect crystal, and any on an element, but not those behind its hull of competing phases."]}}